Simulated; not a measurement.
{"formula": "Ba5SiBi2", "space_group": "Pnma", "property": "orbital make-up of the electronic states", "method": {"name": "r²SCAN+rVV10, with Löwdin's projections of the states", "program": "our DFT code", "known_error": "In our tests on 61 crystals, our DFT code and VASP agreed within 0.05 eV on a centre and 1 point on a share nine times in ten, but another choice of orbitals often changes a share by 10 to 60% of itself, and typically moves a centre by 0.1 eV, or by 0.3 for an early metal's d and 0.7 for a metal's p."}, "notes": ["Our DFT code projects the states on free atoms' orbitals, made orthogonal by Löwdin's method, and our own script averages over energy, so counts and shares are approximate.", "A shell's centre is the mean energy of the middle 80% of its filled states, over all its element's atoms, and its marks are the means around their 10% and 90% points. Its count includes its share of the bonds, so a formally empty shell has one too.", "Energies are from the valence-band top, and states are counted down to −17 eV. A shell may have gaps between its marks, so its centre is a mean and needn't be a level. Weight in a distant band can pull a mark far out, and the centre too.", "The shares of the highest filled and the lowest empty state are means over any states that are degenerate with them. Those within 0.3 eV can differ, since a flatter band nearby can outweigh that state.", "The rest of the states lies in shells that aren't named, such as most elements' outer s, or in no orbital, as between the atoms. Most metals' empty p shells aren't projected on, so their neighbours' counts and shares take in part of that weight.", "The empty d shell of Ba is projected on for the shares, and not for the counts.", "The d shell of Ba is wide enough to take in part of the neighbours' states, so its weight in the filled states can be too high.", "These states are calculated without spin–orbit coupling, which would split Ba 5p and Bi 6p.", "The remaining notes are on the crystal's structure and ground state.", "Without spin–orbit coupling, the gap in r²SCAN+rVV10 of a compound of Pb, Bi or Po can be far wider than the real one, as it is in PbTe and Bi₂Te₃.", "With spin–orbit coupling a gap in r²SCAN+rVV10 is usually too narrow, so it needn't be nearer the real one than the gap without."], "caution": "The crystal's structure or ground state is in some doubt; see the notes after the results.", "values": {"filled_shells": {"Ba 5p": {"electrons_per_atom": 6.0, "centre_eV": -13.68, "lower_mark_eV": -14.1, "upper_mark_eV": -13.4}, "Si 3p": {"electrons_per_atom": 4.3, "centre_eV": -0.51, "lower_mark_eV": -2.1, "upper_mark_eV": -0.2}, "Bi 6s": {"electrons_per_atom": 1.8, "centre_eV": -9.57, "lower_mark_eV": -9.8, "upper_mark_eV": -9.5}, "Bi 6p": {"electrons_per_atom": 4.9, "centre_eV": -1.1, "lower_mark_eV": -1.8, "upper_mark_eV": -0.4}}, "shares_within_0.3_eV_of_the_valence_band_top_percent": {"Si 3p": 44, "Ba 5d": 29, "Bi 6p": 19, "the rest": 7}, "shares_within_0.3_eV_of_the_conduction_band_bottom_percent": {"Ba 5d": 74, "Si 3p": 5, "Bi 6p": 3, "the rest": 18}, "shares_of_the_highest_filled_state_percent": {"Si 3p": 57, "Ba 5d": 20, "Bi 6p": 12, "the rest": 11}, "shares_of_the_lowest_empty_state_percent": {"Ba 5d": 78, "Si 3p": 3, "Bi 6p": 2, "the rest": 17}}, "structure": {"cell": {"a": 14.158, "b": 10.517, "c": 8.969}, "sites": [["Ba", "4c", 0, 0.25, 0.0594], ["Ba", "4c", 0.2002, 0.25, 0.6472], ["Ba", "4c", 0.2846, 0.25, 0.1695], ["Ba", "8d", 0.074, 0.5264, 0.3195], ["Si", "4c", 0.0112, 0.25, 0.4405], ["Bi", "8d", 0.1684, 0.006, 0.9367]], "relaxed_in": "r²SCAN+rVV10", "starting_structure": "a guess, made by putting other elements into another crystal's structure, and relaxing or resizing it with learned potentials"}, "ground_state": {"method": "r²SCAN+rVV10", "program": "our DFT code", "energy_above_hull_meV_per_atom": 0, "magnetic_order": "none"}, "notes_on_the_results": {"notes": ["The highest energy at which Ba 5p holds most of the states is −13.35 eV, and the next band begins 3.50 eV above that.", "The remaining notes are on the crystal's structure and ground state.", "The ground state's band edges weren't searched for again with spin–orbit coupling, so its gap with that may be too wide."]}, "run_times": {"this_property": ["Our DFT code, r²SCAN+rVV10 single point with density of states, 2 runs (32 atoms, 36 k-points, 168-point k-mesh for the density of states): 3.5 to 3.7 min each on 16 vCPUs (AMD EPYC).", "Of these, the runs added for the analysis of the shells (methods run: r²SCAN+rVV10) used 56 vCPU-minutes.", "Of these, the runs added for the analysis of the band edges (methods run: r²SCAN+rVV10) used 59 vCPU-minutes.", "A calculation may also rest on runs that weren't added for it."]}}